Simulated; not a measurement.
{"reaction": "[Fe(H₂O)₆]³⁺ + C₉H₆NO⁻ ⇌ [Fe(C₉H₆NO)(H₂O)₄]²⁺ + 2 H₂O", "what": "Binding of C₉H₆NO⁻, to give Fe(III) with 1 × 8-hydroxyquinolinate, at a net charge of +2", "ligand": {"name": "8-hydroxyquinolinate", "as_a_neutral_molecule": "C₉H₇NO", "SMILES_without_its_movable_protons,_and_with_its_donors_numbered": "[O-:1]c1cccc2ccc[n:2]c12"}, "about": "An equilibrium in water at 25 °C and infinite dilution, of the sort that decides what wet etches, cleans and polishes dissolve and keep in solution. A complex here has one central atom, and is given in its lowest form found, with whatever number of bound waters that has. Ions and ligands are crossed to fill series, so many of these species would really precipitate, polymerise or react further, or form too slowly to be seen, and none of that is considered.", "series": ["Binding of C₉H₆NO⁻, to give M(III) with 1 × 8-hydroxyquinolinate, at a net charge of +2", "Binding of L, with a charge of −1, to give Fe(III) with 1 × L, at a net charge of +2", "Binding of C₉H₆NO⁻, to give Fe(III) with n × 8-hydroxyquinolinate, at a net charge of +3 − n"], "method": {"solvent": "There are two models of the water, both inside a continuum. The fuller one gives each solute 12 explicit outer waters, beyond any that are bound to its centre. The other has no outer waters. The continuum has no hydrogen bonds, and hydrates small or highly charged ions too weakly, so without outer waters a reaction that neutralises charge is often too favourable by many powers of ten.", "structures": "The learned potential OrbMol-v2, with a cheap continuum and corrections from DFT, searched the number of bound waters, the donors, the protons' places, the shape and the conformation. The lowest forms were then relaxed in B3LYP-D4 by PySCF, in C-PCM water with SMD's radii, with def2-SVP on H to F, def2-TZVP on heavier atoms (less the main groups' f functions), and diffuse functions on N, chalcogens and halogens. They were ranked by their free energy in ωB97M-V, the main method, less 8 kJ/mol for each bound water, which is our estimate of its gain from outer waters. The lowest was given outer waters, as were any close second and any likely form with one or two more bound waters, which may last only among outer ones. The lowest of those was then taken, by that method and the potential's vibrations, or by DFT's own where those were in doubt. It's used in every method. The model with no outer waters uses the form from which that cluster was begun, which needn't be its own lowest. Except under its clusters, a species is described below as it is with no outer waters.", "outer_waters": "The learned potential searched about 250 arrangements of the outer waters on that form, and B3LYP-D4 relaxed the whole of the likeliest cluster in which the solute keeps its protons and ligands. Its vibrations are from one-sided differences of DFT's forces, less the potential's estimate of their anharmonic error. A solute X has the chemical potential of X(H₂O)₁₂, less that of (H₂O)₁₂ at a twelfth of the liquid's concentration. One minimum so stands for the liquid's many arrangements. Bound waters may come off as it relaxes, which leaves more than 12 outer ones, and those further ones are subtracted at water's own chemical potential. The solute's conformation isn't searched again among the waters, so it may keep an inner hydrogen bond that they would really open. A free ligand, or an ion with only water's ligands, usually has the mean of two or three independent searches. Any CCSD(T) value with outer waters is ωB97M-V's, plus what CCSD(T) changes in the reaction without them, in which each proton is for this counted as H₃O⁺ less H₂O. There is none if a species has another form among the waters.", "free_energies": "All methods share the terms for nuclear motion: a rigid rotor with B3LYP-D4's unscaled harmonic vibrations, from differences of its forces, with Grimme's free-rotor entropy for modes under about 100 cm⁻¹. Small imaginary wavenumbers, which waters' nearly free turns often give, count as real. The terms include the spin's multiplicity and the symmetry number, which for a complex and its clusters is that of its donors on the nearest ideal polyhedron, halved if it's chiral and its ligand isn't. A linear complex has the whole molecule's, if that is larger. Other forms, conformers and orbital degeneracy aren't counted. Solutes are at 1 mol/L, and water is the pure liquid.", "stand_ins": "So it searched again, with a closed-shell element standing in for the centre, for the forms of [Fe(C₉H₆NO)(H₂O)₄]²⁺. DFT relaxed both results with the real element, and the second was taken if it was clearly lower or a new form.", "energies": "Final energies are single points by PySCF, in the def2-TZVPD basis with density fitting, in SMD's continuum of water at 25 °C, with SMD18's radii for Br and I and at least 2 Å for each metal. Elements past Kr have def2's scalar-relativistic core potentials, and there is no other relativity, no spin–orbit coupling and no counterpoise correction. The second continuum is C-PCM, with 1.2 times the van der Waals radii (1.32 Å for H, and at least 2.4 Å for metals) and no surface tensions. The values in a vacuum are on the same structures. There most ions with two or more negative charges don't bind their last electrons, which only the basis holds in. Open shells are unrestricted. Several fillings of the centre's open shell were tried where its levels lie close.", "water": "With outer waters, a water molecule's chemical potential is the step from (H₂O)₁₂ to (H₂O)₁₃, by the means of about 16 searches of each. Without them, it's that of one molecule in the continuum, at 55.34 mol/L.", "properties": "Charges, spins and Wiberg's bond orders are of ωB97M-V's orbitals in SMD, in intrinsic atomic orbitals that are built on the free atoms' Hartree–Fock orbitals. The frontier levels are that calculation's too, where the lowest empty one is often a diffuse state, and the dipole is about the centre of mass.", "tests": "Of 464 species that were searched again with twice the starts, 13 came out over 14 kJ/mol lower with outer waters, which is 2.5 powers of ten in a constant, and 13 as much higher. The largest fall was 25 kJ/mol. Of 925 searches of outer waters on ions that had several, 1 ended over 25 kJ/mol above their middle one, or the lower of two. Such a stray is left out, but wouldn't be noticed in a complex with a ligand, which nearly always has only one. In 189 reactions with no outer waters, ωB97M-V/def2-QZVPPD was 2.9 kJ/mol from the main method on average (4.2% of their free energies' mean size). In 189 reactions with no outer waters, ωB97M-V by Psi4 was 0.9 kJ/mol from the main method on average (1.3% of their free energies' mean size).", "runs": "The runs below include those on rival forms, whose warnings needn't apply to the forms that are used."}, "doubts": ["Some of these results are doubtful; see the notes after them."], "results": [{"model": "with 12 outer waters", "equation": "[Fe(H₂O)₆]³⁺ + C₉H₆NO⁻ ⇌ [Fe(C₉H₆NO)(H₂O)₄]²⁺ + 2 H₂O", "known_error": "Against 553 binding constants that were measured, or follow from measured constants, ωB97M-V's values with 12 outer waters were 2.5 powers of ten off on average (50% of their mean size), with a mean error of +1.8. The other methods' average misses were: PBE0-D3(BJ) 3.3, r²SCAN-D4 2.9, CCSD(T) 2.5 (on 131). Between like-charged cases that differ only in the ion or the ligand, the 2741 changes were off by 67% of their measured mean size, and 92% of the 1754 of a power of ten or more had the right sign. Within one oxidation state, the 2708 changes were off by 67% of their measured mean size, and 92% of the 1736 of a power of ten or more had the right sign. The check of ωB97M-V, whose marks were 2 powers of ten, 50% and 85%, was missed. For the 172 with a ligand that we class, like this one, as binding by two donors, the mean error was +2.3, with a standard deviation of 1.8. For the 51 with this case's charges, the mean error was +0.3, with a standard deviation of 2.1. For the 19 with this ion, the mean error was +2.4, with a standard deviation of 4.2. For the 4 with this ligand, the mean error was +1.2.", "scatter": "Independent searches of one solute's outer waters scatter by about 6 kJ/mol, which here is a standard deviation of about 1.3 in the value.", "log₁₀ K of binding": {"ωB97M-V": 12.8, "PBE0-D3(BJ)": 14.1, "r²SCAN-D4": 13.5}, "agreement": "The 3 methods agree in sign, and span 1.3, or 10% of ωB97M-V's value. They share the structures and the model of the water, whose errors aren't in that spread."}, {"model": "with no outer waters", "equation": "[Fe(H₂O)₆]³⁺ + C₉H₆NO⁻ ⇌ [Fe(C₉H₆NO)(H₂O)₄]²⁺ + 2 H₂O", "known_error": "Against 553 binding constants that were measured, or follow from measured constants, ωB97M-V's values with no outer waters were 9.3 powers of ten off on average (185% of their mean size), with a mean error of +9.3. The other methods' average misses were: PBE0-D3(BJ) 10.0, r²SCAN-D4 10.1, LC-ωPBE-D3(BJ) 10.4, CCSD(T) 9.1 (on 188). Between like-charged cases that differ only in the ion or the ligand, the 2741 changes were off by 121% of their measured mean size, and 93% of the 1754 of a power of ten or more had the right sign. Within one oxidation state, the 2708 changes were off by 120% of their measured mean size, and 93% of the 1736 of a power of ten or more had the right sign. The check of ωB97M-V, whose marks were 2 powers of ten, 50% and 85%, was missed. For the 172 with a ligand that we class, like this one, as binding by two donors, the mean error was +9.8, with a standard deviation of 4.6. For the 51 with this case's charges, the mean error was +10.5, with a standard deviation of 5.4. For the 19 with this ion, the mean error was +18.2, with a standard deviation of 9.7. For the 4 with this ligand, the mean error was +11.1.", "log₁₀ K of binding": {"ωB97M-V": 30.0, "PBE0-D3(BJ)": 32.5, "r²SCAN-D4": 33.3, "LC-ωPBE-D3(BJ)": 34.0}, "agreement": "The 4 methods agree in sign, and span 4.0, or 13% of ωB97M-V's value. They share the structures and the model of the water, whose errors aren't in that spread.", "in_another_continuum": {"ωB97M-V in C-PCM": 42.3}}], "free_energy's_parts_kJ_per_mol": {"ωB97M-V energy in a vacuum": -1549.4, "ωB97M-V SMD solvation": 1396.8, "B3LYP-D4 nuclear motion, with spin and symmetry": -18.7, "total with no outer waters": -171.3, "ωB97M-V change to the model with outer waters": 98.1, "total with 12 outer waters": -73.2}, "species": [{"species": "[Fe(H₂O)₆]³⁺", "spin": "sextet", "spins_tried": ["sextet"], "ωB97M-V_⟨S²⟩": 8.754, "coordination_number": 6, "shape": "octahedral", "bonds_to_the_centre": [{"donor": "H₂O", "B3LYP-D4_lengths_Å": [2.031, 2.032, 2.033, 2.034, 2.035, 2.036], "ωB97M-V_bond_orders": [0.27, 0.26, 0.27, 0.27, 0.27, 0.27]}], "ωB97M-V_charges_e": {"Fe": 2.03, "H₂O, on average": 0.16}, "ωB97M-V_spin_on_the_centre": 4.42, "most_positive_proton": {"on": "O", "ωB97M-V_charge_e": 0.46, "B3LYP-D4_bond_length_Å": 0.974}, "ωB97M-V_levels_eV": {"highest filled": -12.939, "lowest empty": -2.692}, "ωB97M-V_dipole_D": 3.85, "ωB97M-V_SMD_solvation_energy_kJ_per_mol": -1959.8, "B3LYP-D4_zero_point_energy_kJ_per_mol": 389.2, "symmetry_number": 24, "searched": {"relaxations by the learned potential": 264, "constitutions ranked by DFT": 7, "forms that DFT began to relax": 4}, "its_clusters_with_outer_waters": [{"hydrogen_bonds_given_to_the_outer_waters": 12, "hydrogen_bonds_taken_from_them": 2, "ωB97M-V_charge_on_them_e": 1.03, "B3LYP-D4_bonds_to_the_centre_Å": {"H₂O": [2.023, 2.024, 2.038, 2.044, 2.055, 2.057]}, "ωB97M-V_chemical_potential_less_that_with_no_outer_waters_kJ_per_mol": -102.1}, {"hydrogen_bonds_given_to_the_outer_waters": 12, "hydrogen_bonds_taken_from_them": 1, "ωB97M-V_charge_on_them_e": 1.04, "B3LYP-D4_bonds_to_the_centre_Å": {"H₂O": [2.01, 2.022, 2.025, 2.03, 2.066, 2.083]}, "ωB97M-V_chemical_potential_less_that_with_no_outer_waters_kJ_per_mol": -101.3}, {"hydrogen_bonds_given_to_the_outer_waters": 12, "hydrogen_bonds_taken_from_them": 1, "ωB97M-V_charge_on_them_e": 1.06, "B3LYP-D4_bonds_to_the_centre_Å": {"H₂O": [2.021, 2.022, 2.025, 2.046, 2.066, 2.074]}, "ωB97M-V_chemical_potential_less_that_with_no_outer_waters_kJ_per_mol": -102.6}]}, {"species": "C₉H₆NO⁻", "spin": "singlet", "ωB97M-V_most_negative_donor's_charge_e": -0.83, "ωB97M-V_levels_eV": {"highest filled": -7.036, "lowest empty": 0.799}, "ωB97M-V_dipole_D": 12.51, "ωB97M-V_SMD_solvation_energy_kJ_per_mol": -272.2, "B3LYP-D4_zero_point_energy_kJ_per_mol": 333.5, "symmetry_number": 1, "searched": {"relaxations by the learned potential": 132, "constitutions ranked by DFT": 1, "forms that DFT began to relax": 2}, "its_clusters_with_outer_waters": [{"hydrogen_bonds_given_to_the_outer_waters": 0, "hydrogen_bonds_taken_from_them": 4, "ωB97M-V_charge_on_them_e": -0.4, "ωB97M-V_chemical_potential_less_that_with_no_outer_waters_kJ_per_mol": -20.0}, {"hydrogen_bonds_given_to_the_outer_waters": 0, "hydrogen_bonds_taken_from_them": 4, "ωB97M-V_charge_on_them_e": -0.38, "ωB97M-V_chemical_potential_less_that_with_no_outer_waters_kJ_per_mol": -22.4}, {"hydrogen_bonds_given_to_the_outer_waters": 0, "hydrogen_bonds_taken_from_them": 4, "ωB97M-V_charge_on_them_e": -0.4, "ωB97M-V_chemical_potential_less_that_with_no_outer_waters_kJ_per_mol": -19.9}]}, {"species": "[Fe(C₉H₆NO)(H₂O)₄]²⁺", "spin": "sextet", "spins_tried": ["sextet"], "ωB97M-V_⟨S²⟩": 8.807, "coordination_number": 6, "shape": "octahedral", "opposite_each_other": ["H₂O and H₂O", "H₂O and phenolic O of C₉H₆NO", "H₂O and ring N of C₉H₆NO"], "bonds_to_the_centre": [{"donor": "phenolic O of C₉H₆NO", "B3LYP-D4_lengths_Å": [1.972], "ωB97M-V_bond_orders": [0.36]}, {"donor": "ring N of C₉H₆NO", "B3LYP-D4_lengths_Å": [2.146], "ωB97M-V_bond_orders": [0.23]}, {"donor": "H₂O", "B3LYP-D4_lengths_Å": [2.113, 2.119, 2.12, 2.121], "ωB97M-V_bond_orders": [0.17, 0.17, 0.17, 0.17]}], "ωB97M-V_charges_e": {"Fe": 1.55, "C₉H₆NO": 0.05, "H₂O, on average": 0.1}, "ωB97M-V_spin_on_the_centre": 3.92, "most_positive_proton": {"on": "O", "ωB97M-V_charge_e": 0.439, "B3LYP-D4_bond_length_Å": 0.972}, "ωB97M-V_levels_eV": {"highest filled": -8.388, "lowest empty": -2.64}, "ωB97M-V_dipole_D": 13.2, "ωB97M-V_SMD_solvation_energy_kJ_per_mol": -773.6, "B3LYP-D4_zero_point_energy_kJ_per_mol": 597.0, "symmetry_number": 1, "searched": {"relaxations by the learned potential": 464, "constitutions ranked by DFT": 54, "forms that DFT began to relax": 19}, "other_forms": [{"form": "[Fe(C₉H₇NO)(OH)(H₂O)₄]²⁺", "spin": "sextet", "shape": "octahedral", "donors": {"phenolic O of C₉H₇NO": 1, "OH": 1, "H₂O": 4}, "the_ligands'_movable_protons_are_on": {"ring N": 1}, "free_energy_above_it_with_no_outer_waters_kJ_per_mol": {"ωB97M-V": 12.6, "PBE0-D3(BJ)": 15.9, "r²SCAN-D4": 9.7, "LC-ωPBE-D3(BJ)": 24.2}}, {"form": "[Fe(C₉H₆NO)(H₂O)₃]²⁺", "spin": "sextet", "shape": "trigonal bipyramidal", "donors": {"phenolic O of C₉H₆NO": 1, "ring N of C₉H₆NO": 1, "H₂O": 3}, "free_energy_above_it_with_no_outer_waters_kJ_per_mol": {"ωB97M-V": 11.8, "PBE0-D3(BJ)": 23.2, "r²SCAN-D4": 38.0, "LC-ωPBE-D3(BJ)": 3.0}}], "B3LYP-D4_harmonic_wavenumbers_cm⁻¹": "45 48 78 97 108 111 121 123 134 136 144 152 160 187 189 194 223 268 276 293 317 318 346 353 369 377 387 450 476 486 502 555 567 574 579 585 587 616 658 754 772 814 816 871 924 936 993 1023 1038 1064 1080 1120 1142 1182 1234 1248 1307 1366 1402 1421 1451 1469 1523 1571 1572 1572 1577 1593 1623 1639 3199 3204 3210 3215 3216 3227 3742 3743 3743 3746 3819 3821 3822 3825", "B3LYP-D4_atoms_Å": "Fe 0.000 0.000 0.000; O -1.612 0.942 0.636; C -1.577 1.446 1.834; C -2.643 2.148 2.427; C -2.510 2.659 3.729; C -1.340 2.489 4.463; C -0.236 1.784 3.901; C 0.996 1.557 4.562; C 1.999 0.857 3.911; C 1.779 0.382 2.605; N 0.628 0.585 1.967; C -0.363 1.268 2.590; H -3.566 2.286 1.860; H -3.348 3.201 4.173; H -1.252 2.892 5.474; H 1.142 1.936 5.576; H 2.959 0.666 4.393; H 2.550 -0.172 2.066; O -0.899 -0.428 -1.871; O 1.848 -0.937 -0.412; O -0.652 -1.905 0.664; O 0.850 1.728 -0.888; H -1.061 -1.361 -2.088; H -0.498 -0.030 -2.662; H 1.879 -1.902 -0.521; H 2.420 -0.564 -1.103; H -1.583 -1.985 0.929; H -0.458 -2.684 0.116; H 1.327 1.637 -1.729; H 0.278 2.508 -0.982", "forms_compared_with_outer_waters": {"about": "Each is from its own search, and as DFT left it. Their free energies are by ωB97M-V and the learned potential's vibrations, and are unsure by about 10 kJ/mol. ", "forms": [{"form": "[Fe(C₉H₆NO)(H₂O)₄]²⁺", "spin": "sextet", "shape": "octahedral", "donors": {"phenolic O of C₉H₆NO": 1, "ring N of C₉H₆NO": 1, "H₂O": 4}, "free_energy_kJ_per_mol": 0}, {"form": "[Fe(C₉H₇NO)(OH)(H₂O)₄]²⁺", "spin": "sextet", "shape": "octahedral", "donors": {"phenolic O of C₉H₇NO": 1, "OH": 1, "H₂O": 4}, "the_ligands'_movable_protons_are_on": {"ring N": 1}, "free_energy_kJ_per_mol": 18}]}, "its_clusters_with_outer_waters": [{"hydrogen_bonds_given_to_the_outer_waters": 8, "hydrogen_bonds_taken_from_them": 3, "ωB97M-V_charge_on_them_e": 0.53, "B3LYP-D4_bonds_to_the_centre_Å": {"phenolic O of C₉H₆NO": [1.94], "ring N of C₉H₆NO": [2.139], "H₂O": [2.051, 2.069, 2.109, 2.129]}, "ωB97M-V_chemical_potential_less_that_with_no_outer_waters_kJ_per_mol": -42.8}], "the_first_cluster's_B3LYP-D4_atoms_Å": "Fe 0.000 0.000 0.000; O -1.313 1.198 0.778; C -1.160 1.530 2.053; C -2.015 2.371 2.757; C -1.760 2.655 4.120; C -0.673 2.117 4.787; C 0.223 1.254 4.097; C 1.370 0.647 4.670; C 2.172 -0.173 3.897; C 1.838 -0.397 2.545; N 0.772 0.160 1.988; C -0.032 0.970 2.731; H -2.879 2.804 2.250; H -2.446 3.317 4.653; H -0.489 2.344 5.839; H 1.609 0.835 5.719; H 3.059 -0.651 4.312; H 2.449 -1.040 1.909; O -0.988 -0.387 -1.823; O 1.596 -1.189 -0.565; O -1.086 -1.714 0.645; O 1.065 1.597 -0.723; H -0.959 -1.360 -1.995; H -0.619 0.065 -2.637; H 1.528 -2.179 -0.448; H 1.852 -1.040 -1.513; H -2.029 -1.461 0.883; H -1.168 -2.356 -0.101; H 1.992 1.492 -1.073; H 0.582 2.228 -1.330; O 0.075 0.908 -3.876; H -0.062 1.816 -3.494; H -0.382 0.891 -4.730; O -2.675 2.770 -1.018; H -2.210 2.303 -0.287; H -3.232 2.056 -1.387; O 0.358 -3.494 2.250; H -0.244 -4.160 2.612; H -0.226 -2.816 1.843; O 2.253 -0.608 -3.133; H 1.509 -0.098 -3.530; H 2.522 -1.267 -3.790; O -3.592 -0.965 1.077; H -3.774 -0.584 0.183; H -4.213 -1.702 1.174; O -0.349 3.098 -2.399; H -1.248 3.061 -1.983; H -0.135 4.048 -2.560; O -0.886 -3.113 -1.686; H -0.066 -3.551 -1.352; H -1.474 -3.812 -2.007; O -3.712 0.148 -1.452; H -4.263 -0.271 -2.130; H -2.784 -0.082 -1.684; O 1.335 -3.822 -0.306; H 1.065 -3.906 0.639; H 2.132 -4.389 -0.441; O 0.265 5.743 -2.831; H 0.375 5.967 -3.769; H 1.106 6.000 -2.420; O 3.529 1.367 -1.747; H 3.295 0.609 -2.331; H 4.163 1.008 -1.107; O 3.557 -5.387 -0.693; H 3.486 -5.982 -1.456; H 4.358 -4.866 -0.866"}], "notes_on_the_results": {"doubts": ["[Fe(C₉H₆NO)(H₂O)₄]²⁺: Its C₉H₆NO has a spin population of 0.9 in ωB97M-V, and so is largely a radical. The centre's oxidation state is only formal."]}, "run_times": ["a search by a learned potential (OrbMol-v2, with a cheap continuum), with single points by B3LYP-D4 in C-PCM water in PySCF, 3 runs (3 to 22 atoms): 18 to 168 s each on 8 vCPUs (AMD EPYC, Intel Xeon).", "relaxation of the likeliest forms by B3LYP-D4 in C-PCM water, in PySCF, 2 runs (17 to 22 atoms): 82 to 554 s each on 8 vCPUs (AMD EPYC).", "a search by a learned potential (OrbMol-v2, with a cheap continuum), with single points and forces by B3LYP-D4 in C-PCM water in PySCF, 3 runs (22 to 36 atoms): 166 to 3,879 s each on 8 vCPUs (AMD EPYC, Intel Xeon).", "relaxation of the likeliest forms by B3LYP-D4 in C-PCM water, in PySCF (3 atoms): 17 s on 4 vCPUs (AMD EPYC).", "vibrations by B3LYP-D4 in C-PCM water, in PySCF (3 atoms): 5 s on 4 vCPUs (AMD EPYC).", "def2-TZVPD single points in PySCF, in four functionals in SMD water, and in ωB97M-V also in C-PCM and a vacuum, 5 runs (3 to 22 atoms): 11 to 854 s each on 4 vCPUs (AMD EPYC, Intel Xeon).", "vibrations by B3LYP-D4 in C-PCM water, in PySCF, 3 runs (17 to 27 atoms): 302 to 1,338 s each on 16 vCPUs (AMD EPYC).", "a search of outer waters by a learned potential (OrbMol-v2, with a cheap continuum), 8 runs (53 to 69 atoms): 682 to 1,843 s each on 32 vCPUs (AMD EPYC, Intel Xeon).", "relaxation with outer waters by B3LYP-D4 in C-PCM water, in PySCF, 6 runs (53 to 55 atoms): 499 to 1,444 s each on 16 vCPUs (AMD EPYC, Intel Xeon).", "vibrations with outer waters by B3LYP-D4 in C-PCM water, in PySCF, 21 runs (53 to 66 atoms): 1,480 to 5,105 s each on 32 vCPUs (AMD EPYC, Intel Xeon).", "def2-TZVPD single points in PySCF, in three functionals in SMD water, 3 runs (55 atoms): 1,292 to 1,897 s each on 16 vCPUs (AMD EPYC).", "def2-TZVPD single points in PySCF, in three functionals in SMD water, 4 runs (53 to 66 atoms): 649 to 2,743 s each on 32 vCPUs (AMD EPYC).", "relaxation of the likeliest forms by B3LYP-D4 in C-PCM water, in PySCF, 3 runs (27 to 33 atoms): 364 to 4,010 s each on 16 vCPUs (AMD EPYC, Intel Xeon).", "a search by a learned potential (OrbMol-v2, with a cheap continuum and a closed-shell stand-in for the centre), with single points and forces by B3LYP-D4 in C-PCM water in PySCF (33 atoms): 2,462 s on 8 vCPUs (AMD EPYC).", "def2-TZVPD single points in PySCF, in four functionals in SMD water, and in ωB97M-V also in C-PCM and a vacuum, 5 runs (27 to 33 atoms): 1,318 to 3,121 s each on 8 vCPUs (AMD EPYC, Intel Xeon).", "vibrations by B3LYP-D4 in C-PCM water, in PySCF, 2 runs (30 to 33 atoms): 1,390 to 1,779 s each on 32 vCPUs (Intel Xeon).", "relaxation with outer waters by B3LYP-D4 in C-PCM water, in PySCF, 2 runs (66 to 69 atoms): 2,934 to 2,968 s each on 32 vCPUs (AMD EPYC, Intel Xeon).", "def2-TZVPD single points in PySCF, in three functionals in SMD water (69 atoms): 2,191 s on 60 vCPUs (Intel Xeon)."]}